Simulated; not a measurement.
{"formula": "Ag3PSe4", "space_group": "Pmn2_1", "property": "core-level binding energy in X-ray photoemission", "of": {"line": "P 2p3/2"}, "method": {"name": "HSE06 without the valence electrons' spin–orbit coupling, with a core electron taken out of one atom in a supercell of 32 atoms, and the valence electrons relaxed (ΔSCF)", "program": "dft", "known_error": "In our tests without moments, this calculation in HSE06 missed 25 measured lines of B to Ti by 0.45 eV on average, mostly on the low side."}, "notes": ["The hole leaves the supercell charged. The DFT code adds 0.28 eV for its periodic images, with the electrons' permittivity of 8.0 to 8.3 that it gives in r²SCAN.", "Counted from the valence band's top, an energy tells as much of that top as of the atom's charge, and a spectrum that is counted from the Fermi level would lie higher.", "The energies are the calculation's own, with no measured line to set their scale. In the supercell, the DFT code's search for a lower state of the electrons was off. Satellites, vibrations and surfaces are left out.", "The remaining notes are on the crystal's structure and ground state.", "r²SCAN puts Cu's and Ag's filled d levels too high, so such a compound's gap is typically 0.6 to 1.1 eV too narrow, and can close."], "caution": "The crystal's structure or ground state is in some doubt; see the notes after the results.", "values": {"binding_energy_from_the_valence_band_top_eV": 130.84, "counted_from": "the valence band's top"}, "structure": {"cell": {"a": 7.959, "b": 7.343, "c": 6.674}, "sites": [["Ag", "2a", 0, 0.1622, 0], ["Ag", "4b", 0.2045, 0.2793, 0.3778], ["P", "2a", 0, 0.7984, 0.4077], ["Se", "2a", 0, 0.0645, 0.5694], ["Se", "2a", 0, 0.8105, 0.0744], ["Se", "4b", 0.2252, 0.6372, 0.5032]], "relaxed_in": "r²SCAN", "starting_structure": "a calculated one from the Materials Project"}, "ground_state": {"method": "r²SCAN", "program": "dft", "energy_above_hull_meV_per_atom": 2, "magnetic_order": "none"}, "notes_on_the_results": {"notes": ["The same calculation in plain r²SCAN gives 132.92 eV. Part of that difference is the core's own, and alike in all of the element's crystals.", "The remaining notes are on the crystal's structure and ground state.", "The crystal's relaxation moved far from the starting structure."]}, "run_times": {"this_property": ["HSE06 single point (16 atoms, 32 k-points): 1.8 min on 16 vCPUs (AMD EPYC).", "r²SCAN DFPT permittivity and Born charges with their ground state (16 atoms, 96 k-points, further k-points of its own for the field's response): 77 s on 16 vCPUs (AMD EPYC).", "pydefect, image-charge correction: 1 s on 4 vCPUs (Intel Xeon).", "HSE06 ΔSCF core-level binding energy from a ground state and a spin-polarised core-hole run (32 atoms, 16 k-points): 24 min on 32 vCPUs (AMD EPYC).", "r²SCAN single point (16 atoms, 32 k-points): 10 s on 4 vCPUs (AMD EPYC).", "r²SCAN ΔSCF core-level binding energy from a ground state and a spin-polarised core-hole run (32 atoms, 16 k-points): 74 s on 16 vCPUs (AMD EPYC).", "Together these used 14 vCPU-hours."]}}